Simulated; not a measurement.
{"formula": "LuCoO2", "space_group": "R-3m", "property": "orbital make-up of the electronic states", "method": {"name": "r²SCAN+U (U = 2.3 eV on Co), with Löwdin's projections of the states", "program": "our DFT code", "known_error": "In our tests on eleven compounds of Cr to Ni, VASP's U, which acts on other orbitals than our DFT code's, gave the d states 1 to 9 points more of the valence edge, in one made the lowest empty state another band's, and moved the d states' centre up by up to 0.4 eV and the anion's p down by up to 0.6 in the five where those were compared, while another choice of orbitals often changes a share by 10 to 60% of itself."}, "notes": ["Our DFT code projects the states on free atoms' orbitals, made orthogonal by Löwdin's method, and our own script averages over energy, so counts and shares are approximate.", "A shell's centre is the mean energy of the middle 80% of its filled states, over all its element's atoms, and its marks are the means around their 10% and 90% points. Its count includes its share of the bonds, so a formally empty shell has one too.", "What a shell has below the lowest energy that is counted, as in the 2s bands of N, O and F, is left out, so its count can be short.", "Energies are from the valence-band top, and states are counted down to −12 eV. A shell may have gaps between its marks, so its centre is a mean and needn't be a level. Weight in a distant band can pull a mark far out, and the centre too.", "The U lowers the filled states of the shell that it acts on and raises the empty ones, so these figures depend on its size.", "The shares of the highest filled and the lowest empty state are means over any states that are degenerate with them. Those within 0.3 eV can differ, since a flatter band nearby can outweigh that state.", "The d shell of Lu is wide enough to take in part of the neighbours' states, so its weight in the filled states can be too high.", "r²SCAN puts Lu's filled 4f levels too high, so their centre is too shallow.", "These states are calculated without spin–orbit coupling, which would split Lu 4f.", "The remaining notes are on the crystal's structure and ground state.", "In our tests on oxides, the gap in r²SCAN with a U missed measured ones by 0.5 eV on average, and was about as often too wide as too narrow.", "r²SCAN+U can choose the wrong magnetic order, or give one to a crystal that really has none."], "caution": "Some of these results are doubtful; see the notes after them.", "values": {"filled_shells": {"Lu 5d": {"electrons_per_atom": 1.3, "centre_eV": -5.22, "lower_mark_eV": -6.8, "upper_mark_eV": -2.3}, "Lu 4f": {"electrons_per_atom": 14.0, "centre_eV": -4.24, "lower_mark_eV": -4.8, "upper_mark_eV": -3.8}, "Co 3d": {"electrons_per_atom": 7.5, "centre_eV": -2.71, "lower_mark_eV": -5.5, "upper_mark_eV": -1.1}, "O 2p": {"electrons_per_atom": 5.0, "centre_eV": -5.1, "lower_mark_eV": -6.6, "upper_mark_eV": -2.9}}, "shares_within_0.3_eV_of_the_valence_band_top_percent": {"Co 3d": 67, "O 2p": 8, "Lu 5d": 5, "the rest": 20}, "shares_within_0.3_eV_of_the_conduction_band_bottom_percent": {"Lu 5d": 45, "O 2p": 9, "Co 3d": 5, "the rest": 42}, "shares_of_the_highest_filled_state_percent": {"Co 3d": 72, "O 2p": 7, "Lu 5d": 4, "the rest": 17}, "shares_of_the_lowest_empty_state_percent": {"Lu 5d": 55, "O 2p": 8, "the rest": 36}}, "structure": {"cell": {"a": 3.444, "c": 17.181}, "sites": [["Lu", "3a", 0, 0, 0], ["Co", "3b", 0, 0, 0.5], ["O", "6c", 0, 0, 0.3924]], "relaxed_in": "r²SCAN+U (U = 2.3 eV on Co)", "starting_structure": "a calculated one from the Alexandria database"}, "ground_state": {"method": "r²SCAN+U", "program": "our DFT code", "energy_above_hull_meV_per_atom": 227, "magnetic_order": "antiferromagnetic"}, "notes_on_the_results": {"notes": ["The rest of the states lies in shells that aren't named, such as most elements' outer s, or in no orbital, as between the atoms. At the conduction-band bottom it is so large that the named shells are a poor description. Most metals' empty p shells aren't projected on, so their neighbours' counts and shares take in part of that weight.", "The remaining notes are on the crystal's structure and ground state.", "The lowest calculated mixture of competing phases rests on the fitted energy of Co, with which that metal's compounds are usually off by 0.1 eV for each of its atoms, and seldom by over 0.3. Alloys and other metal-rich compounds of Co are left out in r²SCAN+U, and one of them might lower the mixture.", "The electrons with a U may settle in several states, and this is the lowest that a search found in this cell."]}, "run_times": {"this_property": ["Our DFT code, r²SCAN+U single point with density of states (8 atoms, 320 k-points, 2,890-point k-mesh for the density of states, spin-polarised): 40 s on 16 vCPUs (AMD EPYC)."]}}